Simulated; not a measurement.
{"formula": "Li3CrF6", "space_group": "C2/c", "property": "band gap", "method": {"name": "HSE06, without phonons or spin–orbit coupling", "program": "dft", "known_error": "In our tests on 44 magnetic insulators of 3d metals, HSE06 missed the measured gap, mostly an edge of absorption, by 0.7 eV on average, and was usually too wide."}, "notes": ["Excitations within a partly filled d shell can absorb light far below this gap.", "The remaining notes are on the crystal's structure and ground state.", "r²SCAN+U can choose the wrong magnetic order, or give one to a crystal that really has none."], "caution": "The crystal's structure or ground state is in some doubt; see the notes after the results.", "structure": {"cell": {"a": 14.241, "b": 8.577, "c": 9.935, "beta": 95.62}, "sites": [["Li", "4e", 0, 0.1858, 0.25], ["Li", "8f", 0.0203, 0.3482, 0.5318], ["Li", "8f", 0.1417, 0.1505, 0.7705], ["Li", "8f", 0.1682, 0.2967, 0.0495], ["Li", "8f", 0.2023, 0.1427, 0.4322], ["Cr", "4a", 0, 0, 0], ["Cr", "8f", 0.1622, 0.4975, 0.2926], ["F", "8f", 0.0731, 0.166, 0.4336], ["F", "8f", 0.0738, 0.0055, 0.1696], ["F", "8f", 0.0776, 0.163, 0.9379], ["F", "8f", 0.0804, 0.4905, 0.9345], ["F", "8f", 0.091, 0.3387, 0.193], ["F", "8f", 0.0971, 0.3408, 0.6918], ["F", "8f", 0.232, 0.3376, 0.8858], ["F", "8f", 0.24, 0.3432, 0.3903], ["F", "8f", 0.2497, 0.4785, 0.1566]], "relaxed_in": "r²SCAN+U (U = 1 eV on Cr)", "starting_structure": "a calculated one from the Materials Project"}, "values": {"band_gap_eV": 5.85, "gap_type": "direct", "valence_top_at": "Γ", "conduction_bottom_at": "Γ", "least_direct_gap_eV": 5.85, "sizes_of_the_largest_moments_within_atomic_spheres_μB": {"Cr": 2.42}}, "ground_state": {"method": "r²SCAN+U", "program": "dft", "energy_above_hull_meV_per_atom": 0, "band_gap_eV": 4.07, "magnetic_order": "ferromagnetic", "kind_of_order_is_decided_in_this_method": false}, "notes_on_the_results": {"notes": ["Both edges belong to the majority spin.", "The remaining notes are on the crystal's structure and ground state.", "The magnetic order is undecided, since the lowest states are too close to rank with confidence."]}, "run_times": {"this_property": ["HSE06 single point with band energies (60 atoms, 15 k-points, bands at 6 k-points, spin-polarised): 1.9 min on 32 vCPUs (Intel Xeon)."]}}